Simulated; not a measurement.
{"compound": "Fe(C9H15O2)3", "formula": "C27H45FeO6", "g_per_mol": 521.5, "ligands_with_charges_guessed_from_their_bond_lengths": {"C9H15O2": "CCCCC(C(C)=O)=C(C)[O-], bound by 2 O in the start"}, "crystal": "This packing is hypothetical. The start is the measured structure of Co(C9H15O2)3 (at 293 K, Cortijo et al., 2017, doi:10.1021/acs.inorgchem.6b03094; COD 4345632), with its Co replaced by Fe. A real crystal of the compound, if there is one, may pack or join in another way, which would probably make it less volatile. As it's used here, it's in P-1 and is made of molecules, with 2 C27H45FeO6 in a primitive cell.", "method": "Plane-wave PAW DFT in VASP 6.6.1, at 520 eV, without spin–orbit coupling. rev-vdW-DF2 relaxed the crystal, with its cell and in its starting symmetry unless a mode at Γ proved clearly unstable, and the free molecule. r²SCAN-D4, r²SCAN+rVV10 and, in all but the dearest crystals, PBE0-D4 are single points on those structures. The compound is taken to stay this crystal and to evaporate whole: melting, other crystal forms, the loss of a ligand and decomposition weren't calculated, so a value doesn't show that it can be sublimed. Each molecule is in a cube that keeps it over 9 Å from its images, with a dipole correction. The crystal's k-mesh is 2×2×1 for its energies, in a primitive cell of 7.8×11.8×15.4 Å, and repeats over at least 10.5 Å for its relaxation. PBE0's exact exchange is cut off at 7 Å in both phases. No larger or smaller molecule was tried in the vapour. Its vibrations weren't calculated, so it has no vapour pressure, and the crystal's stability is untested.", "known_errors": ["In a check against measurements, rev-vdW-DF2 met our marks for enthalpies and temperatures, but missed our mark for changes between like compounds. They're mostly halides, carbonyls, cyclopentadienyls and β-diketonates, with no amide or alkoxide. Some vibrations, single points and gases' shapes were redone after its first scores.", "On 69 measured crystals the enthalpy's mean error was 13% in rev-vdW-DF2, 13% in r²SCAN-D4, 19% in r²SCAN+rVV10 and 11% in PBE0-D4, with biases of +8%, +3%, +17% and +3%. Part of that is the measurements', as two of one compound differ by 13% on average, in the 39 that have several. In rev-vdW-DF2 the change between 92 like pairs was off by 14 kJ/mol (81% of its mean size), with the right sign in 40 of the 53 changes of 10 kJ/mol or more.", "On 29, the kelvins at which a measured pressure is reached were off by 8%, 12%, 8% and 12%, in that order of methods, and the pressures by a mean 1.0, 1.6, 1.0 and 1.7 powers of ten. For the 16 metal-organics, hypothetical packings included, log10 of the calculated pressure over the measured one averaged +1.2, +1.9, +0.1 and +2.4, and 9 M(acac)3's entropies of sublimation were 12 to 20% too high, which r²SCAN+rVV10's high enthalpies offset.", "Hypothetical packings were off by 24% in 25 enthalpies and 15% in 6 temperatures, in rev-vdW-DF2. The worst temperature, ZrBr4's, was off by -44%.", "A second DFT program, our DFT code, repeated 44 early crystals' static energies on the same structures. It differed by a mean 1.5% in r²SCAN+rVV10, but was always lower in rev-vdW-DF2: by 4 to 7% for compounds with carbon, and by up to 18% for halides.", "In small crystals, 680 eV (six tested) or finer grids (five) moved the static energies by 0.6% at most. Another 3 Å on the least vacuum and the mesh's least repeat (eleven) moved them by up to 0.3%, or 2% in SbI3. A larger cell for the vibrations moved six crystals' entropies by up to 1.6%, and their lowest optical modes by up to 7%, but in 39 whose first cell had forces of over 0.04 eV/Å it moved the entropy by up to 6%, and in 17 of those a low mode by 10 to 58%. ", "For a random 30 early molecules of over 35 atoms, a longer search of the gas's shapes, from another seed, gained at most 0.6 kJ/mol (0.3% of the static energy). "], "spin": {"net_unpaired_electrons": "5", "about": "The lowest that was found in r²SCAN, for the molecule relaxed in each of its lower spins. It's held in both phases, with the crystal's molecules parallel.", "others_in_kJ_per_mol_above_it": {"1": 21, "3": 63}}, "sublimation": [{"change": "Fe(C9H15O2)3, crystal → Fe(C9H15O2)3, gas", "static_energy_kJ_per_mol": {"rev-vdW-DF2": 195.1, "r²SCAN-D4": 176.5, "r²SCAN+rVV10": 203.0, "PBE0-D4": 166.2, "range": "36.8 kJ/mol, 20% of their mean size"}, "enthalpy_at_298_K_kJ_per_mol_guessed_as_2RT_less": {"rev-vdW-DF2": 190.1, "r²SCAN-D4": 171.5, "r²SCAN+rVV10": 198.1, "PBE0-D4": 161.3, "range": "36.8 kJ/mol, 20% of their mean size"}}], "parts_of_the_first_static_energy_kJ_per_mol": {"parting_the_rigid_molecules_in_rev-vdW-DF2": 221.4, "their_relaxing_in_the_gas_in_rev-vdW-DF2": -26.3, "the_D4_term_of_r²SCAN-D4": 109.3, "the_D4_term_of_PBE0-D4": 174.8}, "in_rev-vdW-DF2": {"mean_bonds_Å": {"relaxed_crystal": {"Fe–O": 2.008}, "gas": {"Fe–O": 2.011}}, "crystal": {"density_g_per_cm3": 1.27, "short_contacts_between_molecules_Å": {"O···H": 2.36, "H···H": 2.17, "C···C": 3.37, "Fe···C": 4.34}, "space_group": "P-1", "hall_symbol": "-P 1", "cell_Å_and_degrees": [7.843, 11.797, 15.367, 83.353, 77.614, 80.165], "fractional_sites": "Fe 0.3500 0.0150 0.2503; O 0.3509 0.0589 0.1209; O 0.0908 0.0762 0.2687; O 0.3993 0.1708 0.2710; O 0.3243 0.9843 0.3838; O 0.3296 0.8502 0.2421; O 0.6123 0.9588 0.2277; C 0.2308 0.1141 0.0799; C 0.9987 0.1395 0.2158; C 0.3485 0.2262 0.3416; C 0.2826 0.0559 0.4447; C 0.4408 0.7578 0.2496; C 0.6962 0.8572 0.2430; C 0.0592 0.1617 0.1227; C 0.2810 0.1771 0.4282; C 0.6189 0.7547 0.2565; C 0.2846 0.1267 0.9794; C 0.8127 0.1838 0.2603; C 0.3743 0.3517 0.3264; C 0.2411 0.0004 0.5387; C 0.3686 0.6469 0.2494; C 0.8898 0.8550 0.2416; C 0.5620 0.3203 0.0201; C 0.7306 0.3844 0.4819; C 0.1294 0.4534 0.1254; C 0.9361 0.2307 0.0657; C 0.2167 0.2523 0.5060; C 0.7322 0.6391 0.2709; C 0.7024 0.2287 0.9729; C 0.9318 0.3569 0.4568; C 0.9847 0.4864 0.2060; C 0.8177 0.1585 0.0349; C 0.0138 0.2841 0.5307; C 0.8571 0.5949 0.1862; H 0.3114 0.2154 0.9565; H 0.1797 0.1112 0.9470; H 0.4045 0.0659 0.9571; H 0.8102 0.1963 0.3304; H 0.7272 0.1187 0.2594; H 0.7551 0.2641 0.2270; H 0.4262 0.3714 0.2550; H 0.4681 0.3694 0.3655; H 0.2495 0.4095 0.3467; H 0.1019 0.0255 0.5712; H 0.3240 0.0242 0.5813; H 0.2659 0.9064 0.5357; H 0.3521 0.6009 0.3166; H 0.4569 0.5878 0.2029; H 0.2391 0.6677 0.2304; H 0.9575 0.8809 0.1733; H 0.9588 0.7713 0.2634; H 0.9058 0.9202 0.2838; H 0.4812 0.2801 0.0797; H 0.6207 0.3877 0.0424; H 0.4727 0.3646 0.9760; H 0.6698 0.3049 0.5007; H 0.6750 0.4331 0.4261; H 0.6887 0.4378 0.5393; H 0.0726 0.4441 0.0672; H 0.2114 0.3709 0.1401; H 0.2164 0.5201 0.1052; H 0.8529 0.3020 0.1022; H 0.0136 0.2732 0.0061; H 0.2648 0.2084 0.5656; H 0.2752 0.3328 0.4915; H 0.8122 0.6446 0.3210; H 0.6479 0.5733 0.3013; H 0.7882 0.2699 0.9155; H 0.6387 0.1694 0.9444; H 0.9702 0.3109 0.3952; H 0.9873 0.4388 0.4407; H 0.9101 0.4138 0.2313; H 0.0461 0.5010 0.2614; H 0.7334 0.1189 0.0937; H 0.9025 0.0859 0.9998; H 0.9795 0.3318 0.5917; H 0.9523 0.2047 0.5491; H 0.9336 0.6636 0.1523; H 0.7793 0.5781 0.1380"}, "gas": {"Fe(C9H15O2)3": {"search": "The learned potential OrbMol-v2 relaxed 80 shaken starts, with any groups turned, and no other isomer tried. DFT relaxed the shape that it has in the crystal's start, and the potential's lowest. The second ended lower, by 11.2 kJ/mol.", "ligand_atoms_at_bonding_distance": "Fe has 6 O", "dipole_D_in_r²SCAN": 2.13, "structure_Å": "Fe -0.888 -0.317 -0.465; O -1.086 0.278 -2.337; O -0.466 1.649 -0.122; O 1.040 -0.787 -0.883; O -0.288 -0.642 1.446; O -2.737 -0.117 0.243; O -1.469 -2.203 -0.815; C -0.477 1.220 -2.966; C 0.021 2.509 -0.935; C 2.088 -0.626 -0.164; C 0.864 -0.395 1.955; C -3.382 -0.987 0.936; C -2.223 -2.910 -0.056; C 0.151 2.320 -2.339; C 2.073 -0.308 1.219; C -3.116 -2.378 0.911; C -0.527 1.094 -4.474; C 0.406 3.831 -0.302; C 3.394 -0.852 -0.899; C 0.875 -0.265 3.464; C -4.506 -0.414 1.771; C -2.146 -4.403 -0.296; C 4.496 1.838 -3.512; C 3.989 3.811 0.998; C -1.544 -2.975 5.074; C 0.887 3.365 -3.155; C 3.357 0.043 1.945; C -3.805 -3.320 1.874; C 2.979 1.944 -3.669; C 3.816 2.306 0.799; C -2.527 -2.562 3.979; C 2.423 3.243 -3.085; C 3.578 1.561 2.112; C -2.904 -3.724 3.061; H 0.485 0.994 -4.895; H -0.991 1.977 -4.940; H -1.111 0.202 -4.729; H 0.329 3.735 0.788; H -0.281 4.625 -0.640; H 1.423 4.147 -0.572; H 3.165 -1.205 -1.912; H 4.021 -1.598 -0.387; H 3.981 0.075 -0.969; H -0.159 -0.268 3.827; H 1.372 0.660 3.792; H 1.417 -1.107 3.927; H -4.262 -0.478 2.844; H -5.453 -0.952 1.617; H -4.634 0.641 1.503; H -1.466 -4.588 -1.135; H -3.137 -4.824 -0.526; H -1.769 -4.930 0.594; H 4.787 1.895 -2.450; H 4.882 0.889 -3.915; H 5.009 2.659 -4.038; H 3.097 4.251 1.472; H 4.154 4.332 0.042; H 4.851 4.028 1.649; H -1.959 -3.781 5.701; H -1.293 -2.132 5.735; H -0.604 -3.347 4.634; H 0.583 3.307 -4.212; H 0.598 4.377 -2.824; H 3.371 -0.427 2.942; H 4.225 -0.377 1.413; H -4.723 -2.862 2.274; H -4.133 -4.234 1.352; H 2.491 1.085 -3.175; H 2.715 1.882 -4.741; H 2.970 2.113 0.115; H 4.718 1.896 0.306; H -3.443 -2.149 4.441; H -2.083 -1.755 3.371; H 2.751 3.319 -2.031; H 2.876 4.104 -3.610; H 4.440 1.727 2.785; H 2.699 2.006 2.615; H -1.974 -4.180 2.674; H -3.413 -4.510 3.650"}}}, "run_times": ["r²SCAN single point on a molecule, to choose its spin, in VASP, 6 runs (79 atoms): 204 to 405 s each on 32 vCPUs (AMD EPYC).", "rev-vdW-DF2 relaxation of a molecule in VASP, 4 runs (79 atoms): 4,643 to 9,854 s each on 32 vCPUs (AMD EPYC).", "rev-vdW-DF2 relaxation of a crystal and its cell in VASP (158 atoms): 4,648 s on 16 vCPUs (AMD EPYC).", "single points on a crystal, up to r²SCAN+rVV10, in VASP (158 atoms): 2,353 s on 16 vCPUs (AMD EPYC).", "single points on a crystal, up to PBE0, in VASP (158 atoms): 9,565 s on 32 vCPUs (Intel Xeon).", "rev-vdW-DF2 single point on a molecule in its crystal's shape, in VASP (79 atoms): 1,990 s on 32 vCPUs (Intel Xeon).", "a search of a molecule's shapes, with the learned potential OrbMol-v2 (79 atoms): 491 s on 8 vCPUs (Intel Xeon).", "single points on a molecule, up to r²SCAN+rVV10, in VASP (79 atoms): 2,319 s on 32 vCPUs (Intel Xeon).", "single points on a molecule, up to PBE0, in VASP (79 atoms): 6,514 s on 32 vCPUs (AMD EPYC)."]}